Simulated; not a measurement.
{"formula": "Y6PuO12", "space_group": "R-3", "property": "band gap", "method": {"name": "HSE06, without phonons or spin–orbit coupling", "program": "dft", "known_error": "We have no test on such magnets, and in our tests on four magnetic dioxides of actinides HSE06 missed the measured gap by 0.3 eV on average."}, "notes": ["Spin–orbit coupling, which is left out, splits a partly filled f shell, and may change this gap markedly.", "Coordinates of k are in the reciprocal axes of the conventional cell.", "The remaining notes are on the crystal's structure and ground state.", "A partly filled 5f shell has several states in r²SCAN, and a calculation can end in one that is up to 0.1 eV per atom above the lowest, with another gap and another ranking of the magnetic orders.", "r²SCAN puts the filled 5f levels of plutonium too high and the empty ones too low, so the real gap may be much wider than r²SCAN's, as it was by 1.5 to 2 eV in our tests of three dioxides.", "r²SCAN can choose the wrong magnetic order, or give one to a crystal that really has none."], "caution": "The crystal's structure or ground state is in some doubt; see the notes after the results.", "values": {"band_gap_eV": 2.78, "gap_type": "direct", "valence_top_at": "zone-boundary point k = (0, 1, 0.5)", "conduction_bottom_at": "zone-boundary point k = (0, 1, 0.5)", "least_direct_gap_eV": 2.78, "band_gap_with_spin_orbit_eV": null}, "structure": {"cell": {"a": 9.903, "c": 9.386}, "sites": [["Y", "18f", 0.0389, 0.252, 0.6419], ["Pu", "3a", 0, 0, 0], ["O", "18f", 0.0308, 0.2216, 0.3988], ["O", "18f", 0.0385, 0.1957, 0.8875]], "relaxed_in": "r²SCAN", "starting_structure": "a calculated one from the Alexandria database"}, "ground_state": {"method": "r²SCAN", "program": "dft", "energy_above_hull_meV_per_atom": 0, "band_gap_eV": 0.99, "band_gap_with_spin_orbit_eV": 0.9, "magnetic_order": "ferromagnetic", "kind_of_order_is_decided_in_this_method": false}, "notes_on_the_results": {"notes": ["Both edges belong to the majority spin.", "HSE06 with spin–orbit coupling isn't set up here for magnets. The change that the coupling makes in r²SCAN would leave a gap of 2.69 eV, but what it does to this partly filled shell there needn't hold in HSE06.", "The remaining notes are on the crystal's structure and ground state.", "The ground state's moments on plutonium are the spins alone, without the orbital moments that spin–orbit coupling brings. The real moments on plutonium, and their order, may be quite different, or they may vanish.", "The magnetic order is undecided, since the lowest states are too close to rank with confidence.", "A distortion to a lower symmetry strains the crystal by up to 0.4% and shifts atoms by up to 0.03 Å, which is averaged out in the structure that is given."]}, "run_times": {"this_property": ["HSE06 single point with band energies, 2 runs (19 atoms, 36 k-points, bands at 8 k-points, spin-polarised): 9.7 to 19 min each on 16 vCPUs.", "PBEsol+U single point, 2 runs (19 atoms, 18 k-points, spin-polarised): 33 to 46 s each on 4 vCPUs (Intel Xeon).", "PBEsol+U search for the lowest filling of the orbitals (19 atoms, 18 k-points, spin-polarised, light settings): 3.6 min on 4 vCPUs (Intel Xeon).", "Together these used 8.1 vCPU-hours."]}}